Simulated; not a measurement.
{"formula": "Li2PbCl4", "space_group": "I-42d", "property": "electric field gradients and quadrupole couplings", "method": {"name": "r²SCAN", "program": "dft", "known_error": "In our tests on 74 crystals, 83 quadrupole couplings of various elements lay typically 10% from the measured ones, and within 25% four times in five, though small ones can be far off."}, "notes": ["The gradients are for atoms at rest. Vzz is the tensor's principal value of largest size. A coupling is the size of eQVzz/h, for the isotope's tabulated quadrupole moment Q (Stone, IAEA, INDC(NDS)-0833, 2021).", "Spin–orbit coupling is left out, which can move the gradients at and beside Pb. In our tests it moved some heavy elements' by next to nothing, and Bi's in Bi₂Se₃ by over half.", "We haven't compared a gradient at Pb with measurement, so the known error doesn't cover it.", "The remaining notes are on the crystal's structure and ground state.", "Without spin–orbit coupling, the gap in r²SCAN of a halide of Tl or Pb is typically about 10% too narrow.", "With spin–orbit coupling a gap in r²SCAN is usually too narrow, so it needn't be nearer the real one than the gap without."], "caution": "Some of these results are doubtful; see the notes after them.", "structure": {"cell": {"a": 9.168, "c": 7.803}, "sites": [["Li", "8d", 0.4342, 0.25, 0.125], ["Pb", "4a", 0, 0, 0], ["Cl", "16e", 0.0274, 0.6954, 0.9098]], "relaxed_in": "r²SCAN", "starting_structure": "a calculated one from the Alexandria database"}, "values": {"sites": {"Li": {"Vzz_1e21_V_per_m2": -0.077, "asymmetry": 0.85, "isotope": "7Li", "quadrupole_coupling_size_MHz": 0.075, "highest_NQR_line_MHz": 0.042}, "Pb": {"Vzz_1e21_V_per_m2": 18.4, "asymmetry": 0.0}, "Cl": {"Vzz_1e21_V_per_m2": 4.53, "asymmetry": 0.4, "Vzz_axis": "at 52° to its shortest bond (to Li)", "isotope": "35Cl", "quadrupole_coupling_size_MHz": 8.94, "highest_NQR_line_MHz": 4.59}}}, "ground_state": {"method": "r²SCAN", "program": "dft", "energy_above_hull_meV_per_atom": 38, "magnetic_order": "none"}, "notes_on_the_results": {"notes": ["By Löwdin's projections, Cl's p orbital along the axis of Vzz holds 1.82 electrons, and the two across it 1.91 each on average. These counts move charge from anions to cations, so they compare only between sites with like neighbours, and to about 0.03 electron. In our tests an imbalance of under 0.2 electron followed the gradient poorly.", "Where the asymmetry is near 1, Vzz's sign and axis say little."]}, "run_times": {"this_property": ["r²SCAN single point with electric field gradients (14 atoms, 5×5×5 k-mesh): 18 s on 4 vCPUs (Intel Xeon).", "r²SCAN single point (14 atoms, 5×5×5 k-mesh): 22 s on 4 vCPUs (Intel Xeon).", "Together these used 2.7 vCPU-minutes."]}}